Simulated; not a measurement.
{"formula": "CuPdS2", "space_group": "Pmna", "property": "orbital make-up of the electronic states", "method": {"name": "r²SCAN, with Löwdin's projections of the states", "program": "our DFT code", "known_error": "In our tests on 61 crystals, our DFT code and VASP agreed within 0.05 eV on a centre and 1 point on a share nine times in ten, but another choice of orbitals often changes a share by 10 to 60% of itself, and typically moves a centre by 0.1 eV, or by 0.3 for an early metal's d and 0.7 for a metal's p."}, "notes": ["Our DFT code projects the states on free atoms' orbitals, made orthogonal by Löwdin's method, and our own script averages over energy, so counts and shares are approximate.", "A shell's centre is the mean energy of the middle 80% of its filled states, over all its element's atoms, and its marks are the means around their 10% and 90% points. Its count includes its share of the bonds, so a formally empty shell has one too.", "Energies are from the Fermi level, and states are counted down to −12 eV, or −17 for S 3p. A shell may have gaps between its marks, so its centre is a mean and needn't be a level. Weight in a distant band can pull a mark far out, and the centre too.", "Densities of states are of both spins, and are converged to about 5%, except beside narrow peaks and in dips. Those at the Fermi level are averaged over about 0.1 eV, so beside a steep edge they take in its tail.", "The rest of the states lies in shells that aren't named, such as most elements' outer s, or in no orbital, as between the atoms. Most metals' empty p shells aren't projected on, so their neighbours' counts and shares take in part of that weight."], "values": {"filled_shells": {"Cu 3d": {"electrons_per_atom": 9.5, "centre_eV": -3.0, "lower_mark_eV": -4.8, "upper_mark_eV": -1.9}, "Pd 4d": {"electrons_per_atom": 8.9, "centre_eV": -3.01, "lower_mark_eV": -5.7, "upper_mark_eV": -1.5}, "S 3p": {"electrons_per_atom": 4.6, "centre_eV": -4.08, "lower_mark_eV": -6.4, "upper_mark_eV": -1.2}}, "states_at_the_fermi_level_per_eV_per_atom": 0.29, "mean_states_per_eV_per_atom_in_ranges_from_the_fermi_level": {"−1.5 to 0 eV": 0.52, "−0.3 to 0 eV": 0.28, "0 to 0.3 eV": 0.29, "0 to 1.5 eV": 0.3}, "shares_at_the_fermi_level_percent": {"S 3p": 50, "Cu 3d": 30, "Pd 4d": 10, "the rest": 10}, "states_at_the_fermi_level_per_eV_per_atom_of_its_element": {"Cu 3d": 0.34, "Pd 4d": 0.12, "S 3p": 0.29}}, "structure": {"cell": {"a": 6.075, "b": 4.818, "c": 5.016}, "sites": [["Cu", "2a", 0, 0, 0], ["Pd", "2c", 0.5, 0.5, 0], ["S", "4g", 0.25, 0.2417, 0.25]], "relaxed_in": "r²SCAN", "starting_structure": "a calculated one, made by putting other elements into a structure from the Materials Project or the Crystallography Open Database and relaxing it with the learned potential PET-OMat"}, "ground_state": {"method": "r²SCAN", "program": "our DFT code", "energy_above_hull_meV_per_atom": 35, "magnetic_order": "none"}, "notes_on_the_results": {"notes": ["Within 1.5 eV of the Fermi level the density of states, per eV and atom and averaged over about 0.1 eV, is highest (1.45) at −1.30 eV. Within 1.5 eV of the Fermi level it is lowest (0.11) at −0.85 eV."]}, "run_times": {"this_property": ["Our DFT code, r²SCAN single point with density of states (8 atoms, 336 k-points, 2,002-point k-mesh for the density of states): 14 s on 16 vCPUs (AMD EPYC)."]}}